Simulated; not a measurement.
{"material": "β-Al₀.₅Ga₁.₅O₃/β-Al₀.₇₅In₀.₅Ga₀.₇₅O₃ on β-Al₀.₅Ga₁.₅O₃(010)", "family": "junctions of β-Ga₂O₃'s alloys", "design": {"substrate": "beta-Al0.5Ga1.5O3", "face": "010", "first": "beta-Al0.5Ga1.5O3", "second": "beta-Al0.75In0.5Ga0.75O3"}, "junction": "β-Al₀.₅Ga₁.₅O₃/β-Al₀.₇₅In₀.₅Ga₀.₇₅O₃ on β-Al₀.₅Ga₁.₅O₃(010)", "structure": "β-gallia", "substrate": "β-Al₀.₅Ga₁.₅O₃", "face": "(010)", "method": {"program": "dft", "version": "0.2.0 for most permittivities and relaxations of superlattices", "settings": "PAW at 520 eV. Each layer is relaxed in r²SCAN as a strained bulk crystal. Its band edges are those of a dielectric-dependent hybrid, which is PBE0 with its share of exact exchange set once to the inverse of the layer's electronic permittivity in r²SCAN. r²SCAN adds the shifts from a finer k-mesh and from spin–orbit coupling. The potentials at the atoms of an r²SCAN superlattice line up the two layers, whose middles are held while the interfaces relax, and the barriers are the mean of its two interfaces'."}, "check_against_measurements": {"summary": "The barrier for electrons was compared with 10 measured junctions of β-(Al,Ga)₂O₃ on β-Ga₂O₃ (Bhuiyan et al., 2020, 2021 and 2023; Wakabayashi et al., 2018), each a valence offset from photoemission plus measured gaps, with up to 52% Al, which was rounded to eighths. Its mean error was 0.07 eV in a value and 0.12 eV in a change between two junctions, but nine of the ten come from one laboratory and are uncertain by 0.15 to 0.2 eV, and four are on (100), which isn't offered here since its calculated value depends by up to 0.2 eV on where the alloy's cell is cut. The barrier for holes, on which the type of alignment rests, failed its check, and the face's effect, alloys with In or more Al, other substrates and the gaps are unchecked.", "properties": {"barrier for electrons": {"bar": "met", "least_change_taken_as_resolved": "0.2 eV"}}, "failed": {"barrier for holes": "an error in a change of 0.133 eV, against a bar of 0.06 and 0.125 for predicting no change"}}, "warnings": "An alloy is one small ordered cell, the interfaces are undoped, and the atoms don't vibrate. Whether a layer could be grown, or would relax its strain, separate or take another structure, is untested.", "definitions": "The barrier for electrons is the second layer's conduction edge less the first's, and that for holes is the first's valence edge less the second's. Of the four methods, the last is the result, and the only one that the check against measurements speaks of. The substrate only sets the lattice in the plane. Strain is positive under tension, against a lattice that in an alloy is interpolated linearly between calculated ones.", "barriers_from_the_first_layer_into_the_second_eV": {"r²SCAN": {"electrons": -0.55, "holes": -0.034}, "HSE06": {"electrons": -0.6, "holes": -0.047}, "dielectric-dependent hybrid": {"electrons": -0.608, "holes": -0.04}, "that hybrid with spin–orbit coupling": {"electrons": -0.608, "holes": -0.039}}, "calculated_alignment": "between straddling and staggered, as one barrier is under 0.1 eV", "layers": [{"material": "β-Al₀.₅Ga₁.₅O₃", "is_an_ordered_model_of_an_alloy": true, "strains_along_the_cell_vectors_in_the_plane_percent": [0.0, 0.0], "principal_strains_in_the_plane_percent": [-0.0, 0.0], "strain_along_the_growth_percent": -0.35, "mean_bonds_A": {"Al–O": 1.939, "Ga–O": 1.987, "Ga–O in tetrahedra": 1.842}, "electronic_permittivity_r2scan": 3.55, "share_of_exact_exchange": 0.282, "orbitals_of_the_edges_r2scan": {"valence": {"O 2p": 0.984, "Ga 3d": 0.011}, "conduction": {"O 2s": 0.308, "O 2p": 0.046, "Al 3s": 0.074, "Ga 4s": 0.559, "Ga 4p": 0.012}}, "gap_eV": {"r²SCAN": 3.394, "HSE06": 4.526, "dielectric-dependent hybrid": 5.583, "that hybrid with spin–orbit coupling": 5.583}, "structure_before_relaxing_A": {"symbols": ["O", "O", "O", "O", "O", "O", "O", "O", "O", "O", "O", "O", "Al", "Al", "Ga", "Ga", "Ga", "Ga", "Ga", "Ga"], "cell": [[5.761, 0.0, 0.0], [-2.910677, 11.787965, 0.0], [0.0, 0.0, 3.007]], "positions": [[0.153448, 1.945014, 0.0], [2.739896, 2.039318, 0.0], [0.036881, 5.846831, 0.0], [2.813442, 5.941134, 0.0], [0.110427, 9.748647, 0.0], [2.696875, 9.842951, 0.0], [4.26878, 0.047152, 1.5035], [1.565766, 3.854665, 1.5035], [4.152213, 3.948968, 1.5035], [-1.30189, 7.838997, 1.5035], [1.284557, 7.933301, 1.5035], [-1.418457, 11.740813, 1.5035], [2.962416, 4.007908, 0.0], [-0.112093, 7.780057, 0.0], [1.343246, 1.886074, 1.5035], [1.507077, 9.901891, 1.5035], [4.318034, 1.060917, 0.0], [-1.467711, 10.727048, 0.0], [-0.012373, 4.833066, 1.5035], [2.862695, 6.954899, 1.5035]]}, "structure_after_relaxing_A": {"symbols": ["O", "O", "O", "O", "O", "O", "O", "O", "O", "O", "O", "O", "Al", "Al", "Ga", "Ga", "Ga", "Ga", "Ga", "Ga"], "cell": [[5.761, 0.0, 0.0], [-2.910677, 11.787965, 0.0], [0.0, 0.0, 2.996331]], "positions": [[0.148571, 1.977294, -0.0], [2.762828, 2.112978, -0.0], [0.02595, 5.896006, -0.0], [2.824373, 5.89196, 0.0], [0.087495, 9.674987, 0.0], [2.701752, 9.810671, 0.0], [4.266325, 0.030011, 1.498166], [1.598847, 3.895765, 1.498166], [4.111105, 3.992489, 1.498166], [-1.260782, 7.795476, 1.498166], [1.251476, 7.8922, 1.498166], [-1.416002, 11.757954, 1.498166], [2.954173, 4.044732, -0.0], [-0.10385, 7.743233, 0.0], [1.365793, 1.907407, 1.498166], [1.48453, 9.880558, 1.498166], [4.314434, 1.085655, -0.0], [-1.464111, 10.702311, 0.0], [-0.021219, 4.838561, 1.498166], [2.871541, 6.949404, 1.498166]]}}, {"material": "β-Al₀.₇₅In₀.₅Ga₀.₇₅O₃", "is_an_ordered_model_of_an_alloy": true, "strains_along_the_cell_vectors_in_the_plane_percent": [-1.4, -2.47], "principal_strains_in_the_plane_percent": [-3.12, -1.13], "strain_along_the_growth_percent": 1.7, "mean_bonds_A": {"In–O": 2.122, "Al–O": 1.964, "Al–O in tetrahedra": 1.79, "Ga–O in tetrahedra": 1.83}, "electronic_permittivity_r2scan": 3.52, "share_of_exact_exchange": 0.284, "orbitals_of_the_edges_r2scan": {"valence": {"O 2p": 0.988, "Ga 3d": 0.006}, "conduction": {"O 2s": 0.274, "O 2p": 0.115, "In 5s": 0.205, "In 5p": 0.018, "Al 3s": 0.09, "Al 3p": 0.006, "Ga 4s": 0.278, "Ga 4p": 0.015}}, "gap_eV": {"r²SCAN": 2.81, "HSE06": 3.878, "dielectric-dependent hybrid": 4.935, "that hybrid with spin–orbit coupling": 4.937}, "structure_before_relaxing_A": {"symbols": ["O", "O", "O", "O", "O", "O", "O", "O", "O", "O", "O", "O", "In", "In", "Al", "Al", "Al", "Ga", "Ga", "Ga"], "cell": [[5.761, 0.0, 0.0], [-2.910677, 11.787965, 0.0], [0.0, 0.0, 3.124139]], "positions": [[0.153448, 1.945014, 0.0], [2.739896, 2.039318, 0.0], [0.036881, 5.846831, 0.0], [2.813442, 5.941134, 0.0], [0.110427, 9.748647, 0.0], [2.696875, 9.842951, 0.0], [4.26878, 0.047152, 1.562069], [1.565766, 3.854665, 1.562069], [4.152213, 3.948968, 1.562069], [-1.30189, 7.838997, 1.562069], [1.284557, 7.933301, 1.562069], [-1.418457, 11.740813, 1.562069], [2.962416, 4.007908, 0.0], [-0.112093, 7.780057, 0.0], [1.343246, 1.886074, 1.562069], [1.507077, 9.901891, 1.562069], [4.318034, 1.060917, 0.0], [-1.467711, 10.727048, 0.0], [-0.012373, 4.833066, 1.562069], [2.862695, 6.954899, 1.562069]]}, "structure_after_relaxing_A": {"symbols": ["O", "O", "O", "O", "O", "O", "O", "O", "O", "O", "O", "O", "In", "In", "Al", "Al", "Al", "Ga", "Ga", "Ga"], "cell": [[5.761, 0.0, 0.0], [-2.910677, 11.787965, 0.0], [0.0, 0.0, 3.136286]], "positions": [[0.142421, 1.758416, 0.0], [2.700928, 1.80029, 0.0], [0.071555, 5.720461, 0.0], [2.809889, 6.063228, 0.0], [0.202603, 9.972514, 0.0], [2.647431, 10.000883, 0.0], [4.30786, 0.115832, 1.568143], [1.461552, 3.632492, 1.568143], [4.261969, 3.806811, 1.568143], [-1.407448, 8.006854, 1.568143], [1.386115, 8.141454, 1.568143], [-1.454738, 11.728901, 1.568143], [2.925944, 3.92761, 0.0], [-0.065261, 7.840041, 0.0], [1.261696, 1.729854, 1.568143], [1.551307, 10.079798, 1.568143], [4.30295, 0.976841, 0.0], [-1.463723, 10.786862, 0.0], [0.012362, 4.748005, 1.568143], [2.847815, 7.042504, 1.568143]]}}], "superlattice": {"thicknesses_A": {"β-Al₀.₅Ga₁.₅O₃": 10.5, "β-Al₀.₇₅In₀.₅Ga₀.₇₅O₃": 11.0}, "atoms_held": [2, 5, 9, 12, 16, 19, 22, 25, 29, 32, 36, 39, 44, 47, 50, 53, 58, 61, 64, 67, 71, 74, 78, 81, 85, 88, 93, 96, 100, 103, 107, 110, 113, 116, 121, 124, 127, 130, 135, 138], "structure_before_relaxing_A": {"symbols": ["O", "O", "O", "O", "O", "O", "O", "O", "O", "O", "O", "O", "O", "O", "O", "O", "O", "O", "O", "O", "O", "O", "O", "O", "O", "O", "O", "O", "O", "O", "O", "O", "O", "O", "O", "O", "O", "O", "O", "O", "O", "O", "Al", "Al", "Al", "Al", "Al", "Al", "Al", "Ga", "Ga", "Ga", "Ga", "Ga", "Ga", "Ga", "Ga", "Ga", "Ga", "Ga", "Ga", "Ga", "Ga", "Ga", "Ga", "Ga", "Ga", "Ga", "Ga", "Ga", "O", "O", "O", "O", "O", "O", "O", "O", "O", "O", "O", "O", "O", "O", "O", "O", "O", "O", "O", "O", "O", "O", "O", "O", "O", "O", "O", "O", "O", "O", "O", "O", "O", "O", "O", "O", "O", "O", "O", "O", "O", "O", "In", "In", "In", "In", "In", "In", "In", "Al", "Al", "Al", "Al", "Al", "Al", "Al", "Al", "Al", "Al", "Ga", "Ga", "Ga", "Ga", "Ga", "Ga", "Ga", "Ga", "Ga", "Ga", "Ga"], "cell": [[5.761, 0.0, 0.0], [-2.910677, 11.787965, 0.0], [0.0, 0.0, 21.46416]], "positions": [[0.148571, 1.977294, -0.0], [0.148571, 1.977294, 2.996331], [0.148571, 1.977294, 5.992662], [0.148571, 1.977294, 8.988993], [2.762828, 2.112978, 2.996331], [2.762828, 2.112978, 5.992662], [2.762828, 2.112978, 8.988993], [0.02595, 5.896006, -0.0], [0.02595, 5.896006, 2.996331], [0.02595, 5.896006, 5.992662], [0.02595, 5.896006, 8.988993], [2.824373, 5.89196, 2.996331], [2.824373, 5.89196, 5.992662], [2.824373, 5.89196, 8.988993], [0.087495, 9.674987, -0.0], [0.087495, 9.674987, 2.996331], [0.087495, 9.674987, 5.992662], [0.087495, 9.674987, 8.988993], [2.701752, 9.810671, 2.996331], [2.701752, 9.810671, 5.992662], [2.701752, 9.810671, 8.988993], [4.266325, 0.030011, 1.498166], [4.266325, 0.030011, 4.494497], [4.266325, 0.030011, 7.490828], [1.598847, 3.895765, 1.498166], [1.598847, 3.895765, 4.494497], [1.598847, 3.895765, 7.490828], [1.598847, 3.895765, 10.487159], [4.111105, 3.992489, 1.498166], [4.111105, 3.992489, 4.494497], [4.111105, 3.992489, 7.490828], [-1.260782, 7.795476, 1.498166], [-1.260782, 7.795476, 4.494497], [-1.260782, 7.795476, 7.490828], [-1.260782, 7.795476, 10.487159], [1.251476, 7.8922, 1.498166], [1.251476, 7.8922, 4.494497], [1.251476, 7.8922, 7.490828], [-1.416002, 11.757954, 1.498166], [-1.416002, 11.757954, 4.494497], [-1.416002, 11.757954, 7.490828], [-1.416002, 11.757954, 10.487159], [2.954173, 4.044732, -0.0], [2.954173, 4.044732, 2.996331], [2.954173, 4.044732, 5.992662], [2.954173, 4.044732, 8.988993], [-0.10385, 7.743233, 2.996331], [-0.10385, 7.743233, 5.992662], [-0.10385, 7.743233, 8.988993], [1.365793, 1.907407, 1.498166], [1.365793, 1.907407, 4.494497], [1.365793, 1.907407, 7.490828], [1.48453, 9.880558, 1.498166], [1.48453, 9.880558, 4.494497], [1.48453, 9.880558, 7.490828], [1.48453, 9.880558, 10.487159], [4.314434, 1.085655, -0.0], [4.314434, 1.085655, 2.996331], [4.314434, 1.085655, 5.992662], [4.314434, 1.085655, 8.988993], [-1.464111, 10.702311, 2.996331], [-1.464111, 10.702311, 5.992662], [-1.464111, 10.702311, 8.988993], [-0.021219, 4.838561, 1.498166], [-0.021219, 4.838561, 4.494497], [-0.021219, 4.838561, 7.490828], [2.871541, 6.949404, 1.498166], [2.871541, 6.949404, 4.494497], [2.871541, 6.949404, 7.490828], [2.871541, 6.949404, 10.487159], [0.142421, 1.758416, 12.055301], [0.142421, 1.758416, 15.191588], [0.142421, 1.758416, 18.327874], [2.700928, 1.80029, 12.055301], [2.700928, 1.80029, 15.191588], [2.700928, 1.80029, 18.327874], [2.700928, 1.80029, 0.0], [0.071555, 5.720461, 12.055301], [0.071555, 5.720461, 15.191588], [0.071555, 5.720461, 18.327874], [2.809889, 6.063228, 12.055301], [2.809889, 6.063228, 15.191588], [2.809889, 6.063228, 18.327874], [2.809889, 6.063228, 0.0], [0.202603, 9.972514, 12.055301], [0.202603, 9.972514, 15.191588], [0.202603, 9.972514, 18.327874], [2.647431, 10.000883, 12.055301], [2.647431, 10.000883, 15.191588], [2.647431, 10.000883, 18.327874], [2.647431, 10.000883, 0.0], [4.30786, 0.115832, 10.487158], [4.30786, 0.115832, 13.623444], [4.30786, 0.115832, 16.75973], [4.30786, 0.115832, 19.896016], [1.461552, 3.632492, 13.623444], [1.461552, 3.632492, 16.75973], [1.461552, 3.632492, 19.896016], [4.261969, 3.806811, 10.487158], [4.261969, 3.806811, 13.623444], [4.261969, 3.806811, 16.75973], [4.261969, 3.806811, 19.896016], [-1.407448, 8.006854, 13.623444], [-1.407448, 8.006854, 16.75973], [-1.407448, 8.006854, 19.896016], [1.386115, 8.141454, 10.487158], [1.386115, 8.141454, 13.623444], [1.386115, 8.141454, 16.75973], [1.386115, 8.141454, 19.896016], [-1.454738, 11.728901, 13.623444], [-1.454738, 11.728901, 16.75973], [-1.454738, 11.728901, 19.896016], [2.925944, 3.92761, 12.055301], [2.925944, 3.92761, 15.191588], [2.925944, 3.92761, 18.327874], [-0.065261, 7.840041, 12.055301], [-0.065261, 7.840041, 15.191588], [-0.065261, 7.840041, 18.327874], [-0.065261, 7.840041, 0.0], [1.261696, 1.729854, 10.487158], [1.261696, 1.729854, 13.623444], [1.261696, 1.729854, 16.75973], [1.261696, 1.729854, 19.896016], [1.551307, 10.079798, 13.623444], [1.551307, 10.079798, 16.75973], [1.551307, 10.079798, 19.896016], [4.30295, 0.976841, 12.055301], [4.30295, 0.976841, 15.191588], [4.30295, 0.976841, 18.327874], [-1.463723, 10.786862, 12.055301], [-1.463723, 10.786862, 15.191588], [-1.463723, 10.786862, 18.327874], [-1.463723, 10.786862, 0.0], [0.012362, 4.748005, 10.487158], [0.012362, 4.748005, 13.623444], [0.012362, 4.748005, 16.75973], [0.012362, 4.748005, 19.896016], [2.847815, 7.042504, 13.623444], [2.847815, 7.042504, 16.75973], [2.847815, 7.042504, 19.896016]]}, "structure_after_relaxing_A": {"symbols": ["O", "O", "O", "O", "O", "O", "O", "O", "O", "O", "O", "O", "O", "O", "O", "O", "O", "O", "O", "O", "O", "O", "O", "O", "O", "O", "O", "O", "O", "O", "O", "O", "O", "O", "O", "O", "O", "O", "O", "O", "O", "O", "Al", "Al", "Al", "Al", "Al", "Al", "Al", "Ga", "Ga", "Ga", "Ga", "Ga", "Ga", "Ga", "Ga", "Ga", "Ga", "Ga", "Ga", "Ga", "Ga", "Ga", "Ga", "Ga", "Ga", "Ga", "Ga", "Ga", "O", "O", "O", "O", "O", "O", "O", "O", "O", "O", "O", "O", "O", "O", "O", "O", "O", "O", "O", "O", "O", "O", "O", "O", "O", "O", "O", "O", "O", "O", "O", "O", "O", "O", "O", "O", "O", "O", "O", "O", "O", "O", "In", "In", "In", "In", "In", "In", "In", "Al", "Al", "Al", "Al", "Al", "Al", "Al", "Al", "Al", "Al", "Ga", "Ga", "Ga", "Ga", "Ga", "Ga", "Ga", "Ga", "Ga", "Ga", "Ga"], "cell": [[5.761, 0.0, 0.0], [-2.910677, 11.787965, 0.0], [0.0, 0.0, 21.46416]], "positions": [[0.188741, 1.883236, -0.128914], [0.15357, 1.982488, 2.970296], [0.148571, 1.977294, 5.992662], [0.200151, 1.89109, 9.075955], [2.756871, 2.096338, 2.999334], [2.762828, 2.112978, 5.992662], [2.745104, 2.060324, 9.019178], [0.052903, 5.726239, -0.045009], [0.023514, 5.882364, 2.973653], [0.02595, 5.896006, 5.992662], [0.04893, 5.922484, 8.994157], [2.793457, 5.844403, 3.01876], [2.824373, 5.89196, 5.992662], [2.80037, 5.850447, 8.993637], [0.174855, 9.9111, -0.113799], [0.099621, 9.693986, 2.990308], [0.087495, 9.674987, 5.992662], [0.101804, 9.722496, 8.982132], [2.694254, 9.872212, 2.98817], [2.701752, 9.810671, 5.992662], [2.695015, 9.887213, 9.019628], [4.289088, 0.079938, 1.452554], [4.266325, 0.030011, 4.494497], [4.277385, 0.059031, 7.51438], [1.5921, 3.847267, 1.477523], [1.598847, 3.895765, 4.494497], [1.589575, 3.87909, 7.490556], [1.538152, 3.753237, 10.398892], [4.081795, 3.957609, 1.51723], [4.111105, 3.992489, 4.494497], [4.116852, 3.984305, 7.461308], [-1.377034, 7.833311, 1.690449], [-1.260782, 7.795476, 4.494497], [-1.265867, 7.791174, 7.461952], [-1.333065, 7.873071, 10.296236], [1.3123, 7.94614, 1.611971], [1.251476, 7.8922, 4.494497], [1.259905, 7.904637, 7.48265], [-1.416188, 11.747423, 1.481723], [-1.416002, 11.757954, 4.494497], [-1.410142, 11.749498, 7.487875], [-1.418911, 11.769063, 10.52087], [2.922176, 3.961712, 0.037467], [2.943545, 4.003166, 3.020962], [2.954173, 4.044732, 5.992662], [2.936855, 3.979736, 8.920526], [-0.094389, 7.76003, 3.047688], [-0.10385, 7.743233, 5.992662], [-0.082975, 7.794946, 8.917819], [1.347513, 1.86194, 1.439974], [1.365793, 1.907407, 4.494497], [1.353088, 1.875526, 7.519157], [1.544526, 9.956377, 1.451196], [1.48453, 9.880558, 4.494497], [1.492745, 9.921514, 7.506128], [1.538849, 9.979392, 10.560122], [4.314212, 1.064273, -0.110323], [4.31824, 1.083934, 2.983208], [4.314434, 1.085655, 5.992662], [4.325026, 1.084921, 9.050263], [-1.448244, 10.707725, 2.990836], [-1.464111, 10.702311, 5.992662], [-1.450299, 10.731627, 9.013741], [-0.03831, 4.762185, 1.512104], [-0.021219, 4.838561, 4.494497], [-0.023057, 4.845894, 7.494907], [2.836945, 6.883611, 1.52277], [2.871541, 6.949404, 4.494497], [2.869718, 6.937394, 7.497702], [2.857362, 6.982318, 10.437781], [0.161178, 1.819395, 12.080181], [0.142421, 1.758416, 15.191588], [0.143725, 1.820162, 18.318461], [2.726696, 1.860838, 12.031751], [2.700928, 1.80029, 15.191588], [2.714996, 1.834141, 18.338493], [2.733611, 2.040043, -0.064877], [0.039439, 5.669679, 12.06097], [0.071555, 5.720461, 15.191588], [-0.007299, 5.657543, 18.35401], [2.828086, 6.105836, 12.066233], [2.809889, 6.063228, 15.191588], [2.753119, 6.050413, 18.297322], [2.810369, 5.877741, -0.044931], [0.177593, 9.912224, 12.113804], [0.202603, 9.972514, 15.191588], [0.19834, 9.935572, 18.315936], [2.696767, 9.921495, 12.135907], [2.647431, 10.000883, 15.191588], [2.660925, 9.985065, 18.300598], [2.691987, 9.920936, -0.126764], [4.296961, 0.093266, 10.599575], [4.311232, 0.108189, 13.629027], [4.30786, 0.115832, 16.75973], [4.308982, 0.069443, 19.802443], [1.490927, 3.647024, 13.610452], [1.461552, 3.632492, 16.75973], [1.536612, 3.7161, 19.984558], [4.185918, 3.921877, 10.290658], [4.260133, 3.781079, 13.606724], [4.261969, 3.806811, 16.75973], [4.134242, 3.879244, 20.099035], [-1.396365, 7.995809, 13.611688], [-1.407448, 8.006854, 16.75973], [-1.452776, 7.936376, 19.889191], [1.303303, 7.978484, 10.373537], [1.358058, 8.121442, 13.611152], [1.386115, 8.141454, 16.75973], [1.366379, 8.077801, 19.892874], [-1.441646, 11.75899, 13.630926], [-1.454738, 11.728901, 16.75973], [-1.424381, 11.790639, 19.861176], [2.973237, 4.000367, 11.992731], [2.925944, 3.92761, 15.191588], [2.957895, 3.960247, 18.37212], [-0.112069, 7.775083, 11.994679], [-0.065261, 7.840041, 15.191588], [-0.079534, 7.782723, 18.338905], [-0.136665, 7.791935, 0.019519], [1.351107, 1.820693, 10.568601], [1.275786, 1.765378, 13.652088], [1.261696, 1.729854, 16.75973], [1.33718, 1.814109, 19.834287], [1.532277, 10.048291, 13.647213], [1.551307, 10.079798, 16.75973], [1.535744, 10.015774, 19.829186], [4.324705, 1.025667, 12.108804], [4.30295, 0.976841, 15.191588], [4.318463, 1.002046, 18.296669], [-1.455099, 10.797977, 12.081508], [-1.463723, 10.786862, 15.191588], [-1.453954, 10.774993, 18.324673], [-1.461468, 10.79076, -0.079916], [0.008029, 4.784537, 10.435351], [0.015933, 4.727942, 13.632859], [0.012362, 4.748005, 16.75973], [-0.022838, 4.680673, 19.93518], [2.840415, 7.061521, 13.635615], [2.847815, 7.042504, 16.75973], [2.810846, 6.946054, 19.911647]]}}, "run_times": ["r²SCAN relaxation of a strained layer in the DFT code, 2 runs (20 atoms): 26 to 56 s each on 16 vCPUs (Intel Xeon).", "r²SCAN bands and permittivity of a strained layer in the DFT code, 2 runs (20 atoms): 60 to 105 s each on 16 vCPUs (AMD EPYC).", "r²SCAN, HSE06, dielectric-dependent hybrid and spin–orbit levels of a strained layer in the DFT code, 2 runs (20 atoms): 65 to 78 s each on 16 vCPUs (AMD EPYC).", "r²SCAN relaxation of the superlattice (140 atoms): 220 s on 16 vCPUs (Intel Xeon)."]}